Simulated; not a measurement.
{"formula": "Pt2AgGe4", "space_group": "C2/m", "property": "electric field gradients and quadrupole couplings", "method": {"name": "r²SCAN", "program": "dft", "known_error": "These runs use's own PAW data, which differ from the ground state's."}, "notes": ["The gradients are for atoms at rest. Vzz is the tensor's principal value of largest size. A coupling is the size of eQVzz/h, for the isotope's tabulated quadrupole moment Q (Stone, IAEA, INDC(NDS)-0833, 2021). A site's number counts its element's sites in the structure's order.", "Spin–orbit coupling is left out, which can move the gradients at and beside Pt. In our tests it moved some heavy elements' by next to nothing, and Bi's in Bi₂Se₃ by over half.", "We haven't compared a gradient at Pt with measurement, so the known error doesn't cover it."], "caution": "Some of these results are doubtful; see the notes after them.", "structure": {"cell": {"a": 7.134, "b": 4.108, "c": 9.208, "beta": 105.24}, "sites": [["Pt", "4i", 0.1014, 0, 0.3073], ["Ag", "2a", 0, 0, 0], ["Ge", "4i", 0.1993, 0, 0.5979], ["Ge", "4i", 0.3919, 0, 0.181]], "relaxed_in": "r²SCAN", "starting_structure": "a calculated one from the Alexandria database"}, "values": {"sites": {"Pt": {"Vzz_1e21_V_per_m2": 5.14, "asymmetry": 0.0, "Vzz_axis": "along its bonds to Ag and Ge"}, "Ag": {"Vzz_1e21_V_per_m2": -10.3, "asymmetry": 0.03}, "Ge1": {"Vzz_1e21_V_per_m2": 3.94, "asymmetry": 0.01, "isotope": "73Ge", "quadrupole_coupling_size_MHz": 18.7, "highest_NQR_line_MHz": 3.11}, "Ge2": {"Vzz_1e21_V_per_m2": 6.52, "asymmetry": 0.03, "isotope": "73Ge", "quadrupole_coupling_size_MHz": 30.9, "highest_NQR_line_MHz": 5.15}}}, "ground_state": {"method": "r²SCAN", "program": "dft", "energy_above_hull_meV_per_atom": 105, "magnetic_order": "none"}, "notes_on_the_results": {"notes": ["By Löwdin's projections in the DFT code, Pt's d orbitals hold 8.92 electrons, and dxy + dx²−y² − (dxz + dyz)/2 − dz² is 0.00, with z along the axis of Vzz. These counts move charge from anions to cations, so they compare only between sites with like neighbours, and to about 0.03 electron. A positive imbalance makes Vzz more positive, but uneven p orbitals, which aren't counted, often outweigh it.", "The gradient at Pt is what is left of large parts that cancel.", "At Ag, Ge1 and Ge2, a coarser mesh of k-points may change the gradient by up to a quarter, or by 0.04 × 10²¹ V/m² where it is small.", "The remaining notes are on the crystal's structure and ground state.", "The crystal's structure is within 0.1 Å of space group R-3m."]}, "run_times": {"this_property": ["r²SCAN single point with electric field gradients (7 atoms, 3,200 k-points): 39 s on 16 vCPUs (Intel Xeon).", "r²SCAN single point with electric field gradients on a coarser k-mesh as a check (7 atoms, 1,536 k-points): 60 s on 4 vCPUs (Intel Xeon).", "r²SCAN single point (7 atoms, 720 k-points): 11 s on 16 vCPUs (AMD EPYC).", "Together these used 17 vCPU-minutes."]}}